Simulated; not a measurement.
{"formula": "Y7Ru2Se2", "space_group": "Imm2", "property": "electric field gradients and quadrupole couplings", "method": {"name": "r²SCAN", "program": "dft", "known_error": "In our tests on 74 crystals, none a known magnet or with a U, 83 quadrupole couplings lay typically 10% from the measured ones, but small ones can be far off, and in four salts with nearly degenerate d orbitals Fe's Mössbauer splittings were mostly 1.6 to 3 times too large."}, "notes": ["The gradients are for atoms at rest. Vzz is the tensor's principal value of largest size. A coupling is the size of eQVzz/h, for the isotope's tabulated quadrupole moment Q (Stone, IAEA, INDC(NDS)-0833, 2021). A site's number counts its element's sites in the structure's order.", "The gradients are those of the magnetic state, whose order, uneven filling of the orbitals or slight distortion can give a site a gradient or an asymmetry that the structure's symmetry forbids. Where it makes a site's atoms differ, the largest is given. An NQR line leaves out the hyperfine field of that order, which would split it."], "caution": "The crystal's structure or ground state is in some doubt; see the notes after the results.", "structure": {"cell": {"a": 3.908, "b": 15.292, "c": 9.2}, "sites": [["Y", "2a", 0, 0, 0], ["Y", "4d", 0, 0.1248, 0.411], ["Y", "4d", 0, 0.316, 0.6214], ["Y", "4d", 0, 0.3587, 0.2542], ["Ru", "4d", 0, 0.2409, 0.9259], ["Se", "2a", 0, 0, 0.6591], ["Se", "2b", 0, 0.5, 0.7544]], "relaxed_in": "r²SCAN", "starting_structure": "a guess, made by putting other elements into another crystal's structure, and relaxing or resizing it with learned potentials"}, "values": {"sites": {"Y1": {"Vzz_1e21_V_per_m2": 4.8, "asymmetry": 0.21}, "Y2": {"Vzz_1e21_V_per_m2": 5.59, "asymmetry": 0.57}, "Y3": {"Vzz_1e21_V_per_m2": -3.25, "asymmetry": 0.5}, "Y4": {"Vzz_1e21_V_per_m2": 1.32, "asymmetry": 0.02}, "Ru": {"Vzz_1e21_V_per_m2": -9.04, "asymmetry": 0.65, "Vzz_axis": "at 86° to its shortest bond (to Y)", "isotope": "101Ru", "quadrupole_coupling_size_MHz": 101, "highest_NQR_line_MHz": 28.2}, "Se1": {"Vzz_1e21_V_per_m2": -4.74, "asymmetry": 0.33}, "Se2": {"Vzz_1e21_V_per_m2": -0.97, "asymmetry": 0.73}}}, "ground_state": {"method": "r²SCAN", "program": "dft", "energy_above_hull_meV_per_atom": 24, "magnetic_order": "ferromagnetic"}, "notes_on_the_results": {"notes": ["By Löwdin's projections, Ru's d orbitals hold 7.59 electrons, and dxy + dx²−y² − (dxz + dyz)/2 − dz² is +0.05, with z along the axis of Vzz. These counts move charge from anions to cations, so they compare only between sites with like neighbours, and to about 0.03 electron. A positive imbalance makes Vzz more positive, but uneven p orbitals, which aren't counted, often outweigh it.", "At Y1, Y2, Y3, Y4, Se1 and Se2, a coarser mesh of k-points may change the gradient by up to a quarter, or by 0.04 × 10²¹ V/m² where it is small.", "The remaining notes are on the crystal's structure and ground state.", "DFT often gives a metal weak moments that the real one lacks, so this one's may not be real."]}, "run_times": {"this_property": ["r²SCAN single point with electric field gradients, 2 runs (11 atoms, spin-polarised): 83 s (400 k-points) and 2.7 min (864 k-points) on 16 vCPUs (AMD EPYC).", "r²SCAN single point (11 atoms, 400 k-points, spin-polarised): 1.9 min on 16 vCPUs (AMD EPYC).", "Together these used 95 vCPU-minutes."]}}